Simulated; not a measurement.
{"formula": "Sc3Mg", "space_group": "P6_3/mmc", "property": "Bader charges", "method": {"name": "r²SCAN, with Bader's analysis of the density", "program": "our DFT code", "known_error": "In our tests on over 100 crystals, our DFT code's and VASP's mean charges of an element differed by 0.01 e in the median, and by about 0.3 e at most, in perchlorates, where our DFT code's match a calculation with all the electrons."}, "notes": ["A Bader charge is not an oxidation state: in a salt it's usually smaller, and in an alloy it also counts how the atoms share the space.", "Our own script averages the atoms' charges, and gives any maximum of the density on a bond between two like atoms of a non-metal or metalloid to those atoms.", "Electrons between the atoms, as in an electride, count as an atom's unless the density has a maximum there.", "The remaining notes are on the crystal's structure and ground state.", "r²SCAN can give a metal moments that are too large, or that the real one lacks, and can choose the wrong order."], "caution": "Some of these results are doubtful; see the notes after them.", "structure": {"cell": {"a": 6.49, "c": 5.324}, "sites": [["Sc", "6h", 0.8325, 0.665, 0.25], ["Mg", "2c", "1/3", "2/3", 0.25]], "relaxed_in": "r²SCAN", "starting_structure": "a calculated one from the Alexandria database"}, "values": {"mean_charges_e": {"Sc": null, "Mg": null}, "mean_basin_volumes_Å3": {"Sc": 21.5, "Mg": 16.7}, "electrons_outside_the_atoms_per_formula_unit": null}, "ground_state": {"method": "r²SCAN", "program": "our DFT code", "energy_above_hull_meV_per_atom": 34, "magnetic_order": "ferromagnetic", "kind_of_order_is_decided_in_this_method": false}, "notes_on_the_results": {"notes": ["The density has maxima away from the nuclei, whose 1.82 electrons per formula unit belong to no atom.", "Some are so faint that a small change of the density could remove them. Sc has +0.47 e with them and about +0.00 without and Mg has +0.41 e with them and about +0.01 without, so these charges are not settled.", "The basins leave out 16% of the cell, where the density is under 0.001 electrons per bohr³ or belongs to no atom.", "The remaining notes are on the crystal's structure and ground state.", "Another structure of this formula, one from Alexandria in space group P4/mmm, lies 11 meV per atom below the crystal.", "The magnetic order is undecided, since the lowest states are too close to rank with confidence."]}, "run_times": {"this_property": ["Our DFT code, r²SCAN single point with Bader charges (8 atoms, 640 k-points, spin-polarised): 64 s on 4 vCPUs (AMD EPYC)."]}}